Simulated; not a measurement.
{"formula": "Mg5NiCu4", "space_group": "P4/mmm", "property": "electric field gradients and quadrupole couplings", "method": {"name": "r²SCAN", "program": "our DFT code", "known_error": "In our tests on 74 crystals, none a known magnet or with a U, 83 quadrupole couplings lay typically 10% from the measured ones, but small ones can be far off, and in four salts with nearly degenerate d orbitals Fe's Mössbauer splittings were mostly 1.6 to 3 times too large."}, "notes": ["The gradients are for atoms at rest. Vzz is the tensor's principal value of largest size. A coupling is the size of eQVzz/h, for the isotope's tabulated quadrupole moment Q (Stone, IAEA, INDC(NDS)-0833, 2021). A site's number counts its element's sites in the structure's order.", "The gradient at Ni is less sure than the known error says. In our repeats of gradients over 0.3 × 10²¹ V/m² that passed our other checks, our DFT code's and VASP's sizes differed by over a quarter at 17 of 48 sites of Ni and 12 of 44 of Ir, against 4% of all others.", "The gradients are those of the magnetic state, whose order, uneven filling of the orbitals or slight distortion can give a site a gradient or an asymmetry that the structure's symmetry forbids. Where it makes a site's atoms differ, the largest is given. An NQR line leaves out the hyperfine field of that order, which would split it."], "caution": "Some of these results are doubtful; see the notes after them.", "values": {"sites": {"Mg1": {"Vzz_1e21_V_per_m2": 0.01}, "Mg2": {"Vzz_1e21_V_per_m2": -0.04, "asymmetry": 0.0, "isotope": "25Mg", "quadrupole_coupling_size_MHz": 0.196, "highest_NQR_line_MHz": 0.059}, "Mg3": {"Vzz_1e21_V_per_m2": 0.06, "asymmetry": 0.0, "isotope": "25Mg", "quadrupole_coupling_size_MHz": 0.276, "highest_NQR_line_MHz": 0.083}, "Ni": {"Vzz_1e21_V_per_m2": -0.86, "asymmetry": 0.0, "isotope": "61Ni", "quadrupole_coupling_size_MHz": 3.35, "highest_NQR_line_MHz": 1.68}, "Cu1": {"Vzz_1e21_V_per_m2": 0.4, "asymmetry": 0.0, "Vzz_axis": "along c", "isotope": "63Cu", "quadrupole_coupling_size_MHz": 2.15, "highest_NQR_line_MHz": 1.07}, "Cu2": {"Vzz_1e21_V_per_m2": -0.38, "asymmetry": 0.0, "Vzz_axis": "along c", "isotope": "63Cu", "quadrupole_coupling_size_MHz": 2.03, "highest_NQR_line_MHz": 1.02}}}, "structure": {"cell": {"a": 3.086, "c": 15.633}, "sites": [["Mg", "1a", 0, 0, 0], ["Mg", "2g", 0, 0, 0.2024], ["Mg", "2g", 0, 0, 0.4054], ["Ni", "1d", 0.5, 0.5, 0.5], ["Cu", "2h", 0.5, 0.5, 0.1008], ["Cu", "2h", 0.5, 0.5, 0.305]], "relaxed_in": "r²SCAN", "starting_structure": "a calculated one from the Alexandria database"}, "ground_state": {"method": "r²SCAN", "program": "our DFT code", "energy_above_hull_meV_per_atom": 58, "magnetic_order": "ferromagnetic", "kind_of_order_is_decided_in_this_method": false}, "notes_on_the_results": {"notes": ["At Cu1, a coarser mesh of k-points changes the gradient by 9%.", "At Cu2, a coarser mesh of k-points changes the gradient by 21%.", "By Löwdin's projections, Cu1's d orbitals hold 9.86 electrons, and dxy + dx²−y² − (dxz + dyz)/2 − dz² is 0.00, with z along the axis of Vzz; Cu2's d orbitals hold 9.86 electrons, and dxy + dx²−y² − (dxz + dyz)/2 − dz² is 0.00, with z along the axis of Vzz. These counts move charge from anions to cations, so they compare only between sites with like neighbours, and to about 0.03 electron. A positive imbalance makes Vzz more positive, but uneven p orbitals, which aren't counted, often outweigh it.", "At Mg1, Mg2, Mg3 and Ni, a coarser mesh of k-points may change the gradient by up to a quarter, or by 0.04 × 10²¹ V/m² where it is small.", "At Mg1 the asymmetry comes out as 0.00, and 25Mg's coupling and highest NQR line as 0.05 and 0.015 MHz. Only Vzz is given as a value, and it shows only that the gradient is near zero, since in a metal so small a one may be mostly the k-mesh's noise.", "The remaining notes are on the crystal's structure and ground state.", "The magnetic order is undecided, since the lowest states are too close to rank with confidence. DFT often gives a metal weak moments that the real one lacks, so this one's may not be real."]}, "run_times": {"this_property": ["Our DFT code, r²SCAN single point with electric field gradients, 2 runs (10 atoms, spin-polarised): 49 s (1,350 k-points) and 1.7 min (2,646 k-points) on 16 vCPUs (AMD EPYC).", "Our DFT code, r²SCAN single point (10 atoms, 576 k-points, spin-polarised): 96 s on 4 vCPUs (AMD EPYC).", "Together these used 46 vCPU-minutes."]}}